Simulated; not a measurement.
{"property": "core-level binding energies and their shifts (XPS)", "surface": "bare RuAl(110)", "species": "HI (hydrogen iodide), after a reaction on the surface. It is split into I (bonded to the surface's Ru) and H (bonded to the surface's Ru). Within the adsorbate 1 I–H bond opened.", "structure_from": "r²SCAN+rVV10 in our DFT code relaxed it, after a search with a learned potential. That search was for the whole adsorbate and met this product on the way, so other products may lie lower, and the barrier to it wasn't calculated. In that functional it lies at -3.14 eV from the clean slab and the free adsorbate.", "series": ["Core levels of the products of the adsorption of the hydrogen halides on bare RuAl(110), changing the halogen", "Core levels of the products of the adsorption of HI on bare silicides and aluminides, changing the compound"], "slab": "The slab was cut from the bulk crystal, with 4 atomic layers. The lowest 2 are held at the bulk's places. Here its cell has 32 Ru, 32 Al, I and H in all, on 1.00 nm², which makes 1.00 of the added species per nm².", "definition": "A binding energy is the energy that takes one electron out of that atom's core shell, with the other electrons relaxed and the nuclei held, as in the main line of an X-ray photoelectron spectrum (XPS). It counts from the Fermi level. For a shift from a gas, the clean face's work function is added. A shift is this line less the other, so that a positive one is a higher binding energy. Its initial-state part is the change in the depth of the shell's Kohn–Sham level without a hole, and its final-state part is the rest, which is negative where the hole is better screened. Satellites, multiplets and vibrations are left out.", "method": "Plane-wave PAW DFT in VASP 6.6.1, in r²SCAN, RPBE and PBEsol, all on that one structure, with a cutoff of 450 eV, real-space projectors, Gaussian smearing of 0.15 eV, a Γ-centred 3×3 mesh, and the Coulomb kernel cut off across the vacuum. The PAW files are Ru, Al_GW, I and H. Each energy is the difference of two self-consistent total energies, with and without the hole (ΔSCF). The hole is spherical and has no spin, and the rest of the core is frozen. The runs have no spin. The electron goes to the Fermi level. Our own classical correction, for a charge and its mirror image with the calculated dipole, takes out the repulsion of the hole's periodic images. Charges are Bader's, from critic2, and count the hole's own. They're only a rough guide to a shift, since a hole makes its atom's basin swell, and the border between two atoms of one element moves easily. So a species' gain of Bader electrons overstates what the hole draws from the slab, most of all where its atom is bonded to the surface. A bond here is a distance within about 0.4 Å of the sum of two covalent radii.", "scale": "The calculation gives only differences, so each functional is made to match one measured line of each element, which no shift depends on: I 3d5/2 at 627.56 eV in HI gas (as given by Beach, 1985); Ru 3d5/2 at 280 eV from the Fermi level in ruthenium (as given by the X-Ray Data Booklet); Al 2p3/2 at 72.7 eV from the Fermi level in aluminium (as given by Preobrajenski et al., 2021).", "known_errors": "Our lab check was on faces of metals, clean and with atoms or small molecules. r²SCAN missed 19 measured shifts of the substrate's own top atoms by 0.07 eV on average, or 20% of their mean size (RPBE by 0.06 eV and PBEsol by 0.06 eV), and by 0.1 at most, and had the right sign in 15 of the 15 of 0.2 eV or more. It missed 34 binding energies by 0.20 eV on average, or 0.05% (RPBE by 0.26 eV and PBEsol by 0.27 eV), and by 0.7 at most. In a change of those from one species or surface to another it missed by 0.29 eV, or 23% of the changes' mean size. That met our own marks. It had no case like this one, with such a species on this sort of substrate, so these values' errors may be larger. The scale of Ru and Al is set in a metallic crystal, and carries over to other materials less well. On such scales r²SCAN's binding energies of gases were off from measurements by -0.1 to +0.1 eV for Sn, -1.2 to -0.3 eV for Ti, -1.1 to -0.3 eV for Cr, +0.3 to +0.4 eV for Fe and +0.2 to +0.9 eV for Co (at most 0.3%), and no other element was tested. A distance between such a line and another element's has that error too, and shifts between like compounds should be surer. On the molecules by which we chose the PAW files, r²SCAN's shifts differed on average from those of all-electron PySCF, whose whole core relaxes, by 0.05 eV for I (1%; 3 molecules; 0.32 eV in the final-state part alone), 0.34 eV for Ru (5%; 3 molecules; 0.07 eV in the final-state part alone) and 0.15 eV for Al (6%; 6 molecules; 0.09 eV in the final-state part alone). In tests on Al, Cu or Ru, a line moved by 0.02 eV on average and 0.07 at most with the holes twice as far apart, at the same coverage (6 holes, in PBEsol); by 0.01 eV on average and 0.02 at most with a finer k-mesh (6 holes, in PBEsol); by 0.04 eV on average and 0.14 at most with a cutoff of 600 eV and exact projectors (6 holes, in r²SCAN). At the top of a tall species the holes' distance moved one by 0.11 eV. No thicker slab of a metal was tested. No shift of a surface species from a free molecule was checked against measurements, and such a one also has the error of the face's vacuum level. The lines are for this coverage, and include the field of the species in the other cells. In three PBEsol tests outside metals, a quarter of the coverage moved a line by 0.14 to 0.37 eV, or 14 to 27% of the species' change to the vacuum level. A line also depends on its structure: bonds 0.02 Å shorter moved one molecule's Hf 4f by 0.22 eV.", "substrate": {"about": "Its own lines are of a hole in a supercell of 128 atoms of the bulk crystal, at the slab's calculated lattice. The scales' crystals have lattices of their own, so even a pure metal's line can differ a little from the one that sets its scale.", "binding_energy_eV": {"Ru 3d5/2": {"r²SCAN": 278.67, "RPBE": 278.71, "PBEsol": 278.68}, "Al 2p3/2": {"r²SCAN": 71.62, "RPBE": 71.71, "PBEsol": 71.67}}, "clean_face's_work_function_eV": {"r²SCAN": 4.75, "RPBE": 4.58, "PBEsol": 4.8}, "work_function_with_the_species_in_r²SCAN_eV": 4.72}, "lines": [{"line": "I 3d5/2", "atom": "I1", "which_is": "I, bonded to 2 Ru of the surface", "atoms_like_it_with_itself": 1, "bond_lengths_ang": {"surface Ru": [2.7, 2.7]}, "height_over_the_clean_face's_outermost_heavy_atom_ang": 2.3, "binding_energy_eV": {"r²SCAN": 619.5, "RPBE": 619.57, "PBEsol": 619.57}, "shifts": [{"from": "free HI's I bonded to H", "eV": {"r²SCAN": -3.31, "RPBE": -3.41, "PBEsol": -3.19}, "initial-state_part_in_r²SCAN_eV": 0.51, "final-state_part_in_r²SCAN_eV": -3.82}], "in_r²SCAN": {"bader_charge_without_and_with_the_hole_e": [-0.29, 0.01], "species'_gain_of_bader_electrons_with_the_hole": 0.71, "correction_for_the_hole's_images_already_included_eV": -0.01}}, {"line": "Ru 3d5/2", "atom": "Ru2", "which_is": "surface Ru bonded to 6 Al and 4 Ru, and to I of the species", "atoms_like_it_with_itself": 2, "bond_lengths_ang": {"Al": [2.56, 2.58, 2.6, 2.61, 2.62, 2.65], "Ru": [2.95, 3.01, 3.04, 3.04], "species I": [2.7]}, "height_over_the_clean_face's_outermost_heavy_atom_ang": 0.1, "binding_energy_eV": {"r²SCAN": 278.7, "RPBE": 278.74, "PBEsol": 278.73}, "shifts": [{"from": "the substrate's own line", "eV": {"r²SCAN": 0.04, "RPBE": 0.03, "PBEsol": 0.04}, "initial-state_part_in_r²SCAN_eV": 0.15, "final-state_part_in_r²SCAN_eV": -0.11}], "in_r²SCAN": {"bader_charge_without_and_with_the_hole_e": [-1.63, -1.49], "correction_for_the_hole's_images_already_included_eV": 0.0}}, {"line": "Ru 3d5/2", "atom": "Ru3", "which_is": "surface Ru bonded to H, 6 Al and 4 Ru", "atoms_like_it_with_itself": 2, "bond_lengths_ang": {"H": [1.82], "Al": [2.57, 2.57, 2.59, 2.6, 2.6, 2.6], "Ru": [2.95, 2.99, 3.0, 3.01]}, "height_over_the_clean_face's_outermost_heavy_atom_ang": 0.0, "binding_energy_eV": {"r²SCAN": 278.61, "RPBE": 278.65, "PBEsol": 278.63}, "shifts": [{"from": "the substrate's own line", "eV": {"r²SCAN": -0.05, "RPBE": -0.06, "PBEsol": -0.05}, "initial-state_part_in_r²SCAN_eV": 0.06, "final-state_part_in_r²SCAN_eV": -0.11}], "in_r²SCAN": {"bader_charge_without_and_with_the_hole_e": [-1.6, -1.47], "correction_for_the_hole's_images_already_included_eV": 0.0}}], "agreement_of_the_functionals": {"shifts_whose_sign_they_agree_on": 1, "shifts_whose_sign_they_disagree_on": 0, "other_shifts_within_0.1_eV_of_zero_in_one_or_more": 2, "their_mean_span": "0.08 eV, or 7% of the shifts' mean size"}, "clean_face's_top_atoms'_binding_energies_in_r²SCAN_eV": ["Ru bonded to 6 Al and 4 Ru, 0.0 Å deep: 278.53", "Ru bonded to 8 Al and 6 Ru, 2.1 Å deep: 278.81"], "structure": {"about": "In Å, with z along the outward normal. The atoms with lines are numbered, and the rest of the species and the slab's nearest atoms follow.", "cell_ang": [[11.907, 0.0, 0.0], [-5.954, 8.42, 0.0], [0.0, 0.0, 19.0]], "atoms": ["I1 0.00 0.00 0.00", "Ru2 1.50 0.19 -2.23", "Ru3 1.49 -4.03 -2.29", "H 0.00 -3.60 -1.36", "Al 2.97 2.28 -2.34", "Al 2.98 -6.13 -2.34", "Al 2.97 -1.93 -2.34", "Al -0.01 -1.92 -2.39", "Al 0.00 -4.03 -4.42", "Al 2.97 -4.02 -4.44", "Al 0.00 -6.16 -2.35", "Al 0.01 2.33 -2.37", "Al 0.00 0.19 -4.37", "Al 2.97 0.18 -4.44", "Ru -1.50 0.21 -2.23", "Ru 4.45 -4.03 -2.35", "Ru 4.45 0.18 -2.35", "Ru -1.50 -4.03 -2.29", "Ru 1.48 -6.14 -4.43", "Ru 1.49 -1.91 -4.43", "Ru 1.49 2.28 -4.44"]}, "run_times": ["the ground state of a slab in VASP, in PBEsol and then RPBE and then r²SCAN (66 atoms): 1,043 s on 16 vCPUs (AMD EPYC).", "a core hole of a slab in VASP, in PBEsol and then RPBE and then r²SCAN, 3 runs (66 atoms): 748 to 1,102 s each on 16 vCPUs (AMD EPYC)."]}